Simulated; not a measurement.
{"material": "HfO2 with Sr on 3.12% of the cation sites and compensating vacancies on 1.56% of the O sites, as a (001) film at -1% biaxial strain", "series": ["Fluorite oxides with 1 Sr on cation sites and 1 anion vacancy, in a cell of 32 formula units, as a (001) film at -1% strain: the host changes", "HfO2 with 1 Sr on cation sites and 1 anion vacancy, in a cell of 32 formula units, as a (001) film: the strain changes", "HfO2 with 1 X on cation sites and 1 anion vacancy, in a cell of 32 formula units, as a (001) film at -1% strain: the element X changes"], "method": "Plane-wave PAW DFT in our DFT code, with static nuclei, in a neutral periodic cell of 32 formula units, Hf31SrO63. Structures were searched with the learned potential PET-MAD, which also proposed the steps, and relaxed on r²SCAN+rVV10's forces at the k-point (¼, ¼, ¼). Values in r²SCAN, PBEsol and LDA are each relaxed again in that functional, on its own lattice, and HSE06's are single points on the r²SCAN+rVV10 structures. Energies, gaps and charges are taken on four k-points that include Γ, after a search for lower electronic states, which also tries spin in the main method, and in the others if the gap is narrow. A gap is between the last filled and the first empty level there, a defect's included. The smooth cutoff is centred at 570 eV, or 510 eV in HSE06. The film is a bulk cell with no surfaces, whose plane is held at this strain from the same composition's stress-free polar phase (positive is tensile). It can stretch and shear out of that plane. The polar phase's long axis is a, its polar and spacer layers alternate along b, and its polar axis is c. Space groups are those of the pure oxides. The starting state was tested for a plateau by relaxing its atoms further, towards 0.001 eV/Å, and then its cell if they moved, and any fall of over 0.5 meV per formula unit was kept. The reversed states and any minimum on a route weren't tested so. The cations are in one fixed quasi-random arrangement. Coordinations are Hoppe's effective ones, with their weighted bond lengths. The dopants' and vacancies' sites aren't searched again in the reversed state, so it can differ in energy. Uniform reversal is a climbing elastic band on which the rows of anions along c are held in step, as is the ions' net shift along a and b. The atoms are otherwise free. A barrier is its top over the starting state. That top wasn't tested for a second unstable direction, so a lower way may lie beside it. The polarisation is half the charge that a reversal moves along c, by Berry phases. Those phases, and the images' and the reversed state's energies, are at (¼, ¼, ¼). The steepest slope is the field along c at which the band's own path would run downhill throughout. Nothing is relaxed in a field, so it only estimates the intrinsic coercive field. Real films switch by nuclei and moving walls, at lower fields. The free path holds no atoms, and its barrier depends on the cell's size. It was searched with PET-MAD, on which its way between the saddles rests. The other methods have only the saddle that is highest in the main one.", "known_errors": ["The checks against measurements give mean differences, for r²SCAN+rVV10 unless another method is named. Our marks were set beforehand. A value's is in brackets, and changes between compositions or stresses have to be within 50% of their size, with 80% going the right way.", "The polarisation by the tetragonal route, against spontaneous ones inferred from Y-doped HfO2 films: 12% off on 3 values (mark 20%). This met our marks.", "That polarisation, against √3 times the remanent one of (111) HfO2 films with Ce, Y or Zr: 2.1 times as large on 5 values (mark 20%); the changes are 46% off; 2 of 2 go the right way. This missed our marks. A remanent value counts only the part of a film that is polar and switches.", "The steepest slope of a uniform reversal's energy against its polarisation, on the route where it's least, against the coercive fields along c of (111) HfO2 films with Ce, Y or Zr: 7.7 times as large on 5 values (mark 50%). This missed our marks. Films switch by nuclei and moving walls.", "Barriers have no measured values. Other dopants weren't checked, nor the effects of vacancies or strain.", "VASP's r²SCAN+rVV10 differs by 4% on 22 barriers (of 74 meV per formula unit on average).", "In undoped crystals, on 24 barriers (of 106 meV per formula unit on average), the differences from the RPA are 5% for r²SCAN+rVV10, 7% for r²SCAN, 5% for PBEsol, 9% for LDA and 12% for HSE06.", "The free path is searched twice, the second time harder, and the lower sound one is kept. ", "Our DFT code warns that the Berry phases' mesh is coarse, but 2×2×4 k-points changed 15 polarisations by 0.3% at most.", "Another quasi-random arrangement of the dopants changed 48 uniform barriers by 11% on average, and 37 meV per formula unit at most."], "doubts": ["Some of these results are doubtful; see the notes after them."], "starting_state": {"r²SCAN+rVV10": {"a_b_c_A": [5.191, 4.972, 5.1], "volume_per_cation_site_A3": 32.9, "by_element": {"Sr": {"coordination": 6.2, "bond_A": 2.425, "bader_charge_e": 1.58}, "Hf": {"coordination": 6.7, "bond_A": 2.121, "bader_charge_e": 2.72}, "O": {"coordination": 3.4, "bond_A": 2.121, "bader_charge_e": -1.36}}, "mean_anion_shifts_from_fluorite_A": {"tetragonal_along_a": 0.339, "polar_along_c": 0.29, "antipolar_along_c": 0.29}, "mean_stress_in_the_plane_GPa": -4.8}, "gap_eV": {"r²SCAN+rVV10": 4.21, "HSE06": 5.34}}, "uniform_reversal": {"by the tetragonal structure": {"motion": "The threefold oxygens go back through their fluorite sites, and the same layers end polar.", "barrier_meV_per_formula_unit": {"r²SCAN+rVV10": 75.4, "r²SCAN": 73.8, "PBEsol": 69.2, "LDA": 69.0, "HSE06": 68.5}, "polarisation_uC_per_cm2": {"r²SCAN+rVV10": 52.2, "r²SCAN": 50.6, "PBEsol": 52.4, "LDA": 54.3}, "steepest_slope_as_a_field_there_and_back_MV_per_cm": {"r²SCAN+rVV10": [18.1, 12.0], "r²SCAN": [17.7, 11.6], "PBEsol": [17.2, 12.2], "LDA": [17.0, 11.4]}, "reversed_state's_energy_meV_per_formula_unit": {"r²SCAN+rVV10": 34.3, "r²SCAN": 32.1, "PBEsol": 29.6, "LDA": 31.3}, "r²SCAN+rVV10": {"tetragonal_minimum": "a distorted one, in which only 44% of the Hf and Zr that could have eight bonds keep them", "anions'_mean_travel_against_the_cations_A": 0.547, "effective_charge_of_an_anion_over_that_travel_e": -1.99, "images": {"charge_switched_uC_per_cm2": [0.0, 7.0, 14.8, 24.1, 34.5, 47.2, 54.7, 65.8, 77.3, 84.7, 91.4, 98.3, 104.3], "energy_meV_per_formula_unit": [0.0, 13.5, 42.1, 66.5, 75.2, 66.8, 58.6, 67.0, 75.2, 71.2, 59.6, 43.0, 34.3], "largest_force_left_eV_per_A": 0.05}}, "top": {"r²SCAN+rVV10": {"a_b_c_A": [5.191, 4.972, 5.11], "angles_deg": [90.0, 90.9, 90.0], "volume_per_cation_site_A3": 32.97, "by_element": {"Sr": {"coordination": 6.7, "bond_A": 2.431, "bader_charge_e": 1.59}, "Hf": {"coordination": 6.4, "bond_A": 2.116, "bader_charge_e": 2.73}, "O": {"coordination": 3.2, "bond_A": 2.12, "bader_charge_e": -1.37}}, "mean_anion_shifts_from_fluorite_A": {"tetragonal_along_a": 0.283, "polar_along_c": 0.101, "antipolar_along_c": 0.082}, "mean_stress_in_the_plane_GPa": -5.1}, "gap_eV": {"r²SCAN+rVV10": 4.77, "HSE06": 5.91}}}, "with the layers changing roles": {"motion": "The spacer layers turn polar as the polar ones turn into spacers. Halfway is the Pbcn structure, or the tetragonal one where the antipolar shift vanishes.", "barrier_meV_per_formula_unit": {"r²SCAN+rVV10": 85.0, "r²SCAN": 82.6, "PBEsol": 77.7, "LDA": 77.3, "HSE06": 77.0}, "polarisation_uC_per_cm2": {"r²SCAN+rVV10": 52.8, "r²SCAN": 50.9, "PBEsol": 52.8, "LDA": 54.9}, "steepest_slope_as_a_field_there_and_back_MV_per_cm": {"r²SCAN+rVV10": [16.1, 14.7], "r²SCAN": [15.7, 14.3], "PBEsol": [14.8, 13.6], "LDA": [14.7, 13.6]}, "reversed_state's_energy_meV_per_formula_unit": {"r²SCAN+rVV10": 25.7, "r²SCAN": 24.0, "PBEsol": 24.2, "LDA": 26.3}, "antipolar_shift_near_halfway_A": {"r²SCAN+rVV10": 0.03, "r²SCAN": 0.03, "PBEsol": 0.03, "LDA": 0.03}, "r²SCAN+rVV10": {"anions'_mean_travel_against_the_cations_A": 0.554, "effective_charge_of_an_anion_over_that_travel_e": -1.99, "images": {"charge_switched_uC_per_cm2": [0.0, 8.5, 17.1, 25.7, 33.3, 40.4, 47.4, 54.7, 64.1, 73.0, 86.2, 96.8, 105.6], "energy_meV_per_formula_unit": [0.0, 13.6, 41.3, 63.9, 74.5, 76.9, 76.0, 76.3, 81.1, 84.8, 70.3, 39.8, 25.7], "largest_force_left_eV_per_A": 0.07}}, "top": {"r²SCAN+rVV10": {"a_b_c_A": [5.191, 4.972, 5.107], "angles_deg": [90.4, 89.4, 90.0], "volume_per_cation_site_A3": 32.95, "by_element": {"Sr": {"coordination": 6.7, "bond_A": 2.408, "bader_charge_e": 1.58}, "Hf": {"coordination": 6.4, "bond_A": 2.117, "bader_charge_e": 2.73}, "O": {"coordination": 3.2, "bond_A": 2.12, "bader_charge_e": -1.37}}, "mean_anion_shifts_from_fluorite_A": {"tetragonal_along_a": 0.278, "polar_along_c": -0.085, "antipolar_along_c": 0.092}, "mean_stress_in_the_plane_GPa": -5.6}, "gap_eV": {"r²SCAN+rVV10": 4.47, "HSE06": 5.61}}}, "across the cation planes": {"motion": "The threefold oxygens go on through a plane of cations, by the Pbcm structure. That moves charge the opposite way to the other two routes.", "barrier_meV_per_formula_unit": {"r²SCAN+rVV10": 156.9, "r²SCAN": 168.2, "PBEsol": 155.7, "LDA": 152.7, "HSE06": 179.0}, "polarisation_uC_per_cm2": {"r²SCAN+rVV10": 65.0, "r²SCAN": 66.2, "PBEsol": 65.1, "LDA": 65.2}, "steepest_slope_as_a_field_there_and_back_MV_per_cm": {"r²SCAN+rVV10": [20.7, 19.7], "r²SCAN": [21.0, 20.3], "PBEsol": [21.0, 20.2], "LDA": [21.8, 20.9]}, "reversed_state's_energy_meV_per_formula_unit": {"r²SCAN+rVV10": -0.1, "r²SCAN": -0.1, "PBEsol": -0.2, "LDA": -0.2}, "r²SCAN+rVV10": {"anions'_mean_travel_against_the_cations_A": 0.676, "effective_charge_of_an_anion_over_that_travel_e": -2.01, "images": {"charge_switched_uC_per_cm2": [0.0, 7.6, 17.3, 29.5, 44.2, 61.9, 82.7, 99.2, 112.3, 122.5, 130.1], "energy_meV_per_formula_unit": [0.0, 11.0, 47.5, 97.8, 142.0, 156.7, 143.4, 96.2, 44.1, 10.4, -0.1], "largest_force_left_eV_per_A": 0.05}}, "top": {"r²SCAN+rVV10": {"a_b_c_A": [5.191, 4.972, 5.035], "angles_deg": [90.6, 90.2, 90.0], "volume_per_cation_site_A3": 32.48, "by_element": {"Sr": {"coordination": 6.2, "bond_A": 2.445, "bader_charge_e": 1.58}, "Hf": {"coordination": 6.3, "bond_A": 2.114, "bader_charge_e": 2.71}, "O": {"coordination": 3.1, "bond_A": 2.108, "bader_charge_e": -1.36}}, "mean_anion_shifts_from_fluorite_A": {"tetragonal_along_a": 0.37, "polar_along_c": 0.604, "antipolar_along_c": 0.606}, "mean_stress_in_the_plane_GPa": -2.1}, "gap_eV": {"r²SCAN+rVV10": 3.87, "HSE06": 4.96}}}}, "easiest_uniform_route": {"r²SCAN+rVV10": "by the tetragonal structure", "r²SCAN": "by the tetragonal structure", "PBEsol": "by the tetragonal structure", "LDA": "by the tetragonal structure", "HSE06": "by the tetragonal structure"}, "lowest_free_path_found": {"search": "PET-MAD relaxed 14 paths, towards 3 reversed states. The one that was kept, by its r²SCAN+rVV10 top, began as the route across the cation planes, taken by single rows of oxygen. It has 7 high summits in PET-MAD, of which r²SCAN+rVV10 refined 2.", "barrier_meV_per_formula_unit": {"r²SCAN+rVV10": 33.2, "r²SCAN": 33.8, "PBEsol": 31.5, "LDA": 33.2, "HSE06": 35.3}, "PET-MAD": {"deepest_well_on_the_way_under_both_polar_states_meV_per_formula_unit": 36}, "r²SCAN+rVV10": {"barrier_eV_per_cell": 1.06, "barrier_over_the_lowest_uniform_one": 0.44, "rows_of_oxygen_at_the_top": {"under a fifth of the way": 7, "on their way": 1, "over four fifths of the way": 0}}, "top": {"r²SCAN+rVV10": {"a_b_c_A": [5.191, 4.972, 5.109], "angles_deg": [88.6, 89.9, 90.0], "volume_per_cation_site_A3": 32.95, "by_element": {"Sr": {"coordination": 6.2, "bond_A": 2.43, "bader_charge_e": 1.59}, "Hf": {"coordination": 6.6, "bond_A": 2.118, "bader_charge_e": 2.72}, "O": {"coordination": 3.3, "bond_A": 2.118, "bader_charge_e": -1.36}}, "mean_anion_shifts_from_fluorite_A": {"tetragonal_along_a": 0.337, "polar_along_c": 0.36, "antipolar_along_c": 0.367}, "mean_stress_in_the_plane_GPa": -4.1}, "gap_eV": {"r²SCAN+rVV10": 4.29, "HSE06": 5.41}}}, "changes": {"from": "HfO2 with Sr on 3.12% of the cation sites and compensating vacancies on 1.56% of the O sites, as a (001) film at 0% biaxial strain", "the barrier to uniform reversal by the tetragonal structure, in meV per formula unit": {"r²SCAN+rVV10": -1.1, "r²SCAN": -0.2, "PBEsol": -1.7, "LDA": 0.3, "HSE06": -2.2, "methods_agree_on_the_sign": "too close to tell"}, "the barrier to uniform reversal with the layers changing roles, in meV per formula unit": "Not compared, as the two cases' bands pass by different structures halfway.", "the barrier to uniform reversal across the cation planes, in meV per formula unit": {"r²SCAN+rVV10": -6.2, "r²SCAN": -7.0, "PBEsol": -7.9, "LDA": -7.4, "HSE06": -11.2, "methods_agree_on_the_sign": "yes"}, "the barrier on the lowest free path found, in meV per formula unit": {"r²SCAN+rVV10": -2.8, "r²SCAN": -3.1, "PBEsol": -2.5, "LDA": -2.1, "HSE06": -3.1, "methods_agree_on_the_sign": "yes"}, "the polarisation that reverses by the tetragonal structure, in μC/cm²": {"r²SCAN+rVV10": 2.9, "r²SCAN": 3.1, "PBEsol": 2.8, "LDA": 2.4, "methods_agree_on_the_sign": "yes"}, "the polarisation that reverses across the cation planes, in μC/cm²": {"r²SCAN+rVV10": -0.8, "r²SCAN": -0.9, "PBEsol": -0.6, "LDA": -0.2, "methods_agree_on_the_sign": "too close to tell"}}, "r²SCAN+rVV10_structure_at_the_top_by_the_tetragonal_structure": {"cell_A": [[10.382, 0.0, 0.0], [0.0, 9.944, 0.0], [-0.155, 0.006, 10.22]], "fractional_positions": {"Sr": "0.9846 0.9869 0.0127", "Hf": "0.0164 0.0115 0.5147; 0.9984 0.2467 0.2540; 0.0005 0.2547 0.7717; 0.9978 0.5127 0.0236; 0.0046 0.4981 0.5075; 0.9895 0.7524 0.2778; 0.0112 0.7371 0.7573; 0.2469 0.9918 0.2544; 0.2421 0.9931 0.7627; 0.2503 0.2327 0.0027; 0.2547 0.2464 0.5036; 0.2475 0.4960 0.2553; 0.2459 0.4910 0.7635; 0.2563 0.7354 0.0066; 0.2555 0.7466 0.5100; 0.5095 0.0021 0.0052; 0.5070 0.0004 0.5102; 0.4820 0.2421 0.2527; 0.4900 0.2489 0.7519; 0.5071 0.4996 0.0092; 0.5075 0.4983 0.5142; 0.4889 0.7394 0.2595; 0.4952 0.7454 0.7535; 0.7349 0.0120 0.2641; 0.7453 0.0194 0.7608; 0.7475 0.2505 0.0204; 0.7640 0.2425 0.5100; 0.7457 0.4958 0.2720; 0.7571 0.5029 0.7675; 0.7410 0.7465 0.0368; 0.7614 0.7518 0.5265", "O": "0.1444 0.1332 0.1422; 0.1025 0.1416 0.3900; 0.1553 0.1275 0.6332; 0.1126 0.1224 0.8771; 0.0928 0.3836 0.1441; 0.1559 0.3897 0.3952; 0.0953 0.3803 0.6429; 0.1546 0.3672 0.8878; 0.1453 0.6286 0.1373; 0.1026 0.6355 0.3972; 0.1521 0.6320 0.6444; 0.1084 0.6127 0.8898; 0.0985 0.8760 0.1793; 0.1691 0.9004 0.4171; 0.0974 0.8833 0.6540; 0.1499 0.8608 0.8914; 0.3908 0.1119 0.1229; 0.3502 0.1288 0.3719; 0.4004 0.1301 0.6187; 0.3578 0.1212 0.8733; 0.3401 0.3591 0.1433; 0.4075 0.3754 0.3911; 0.3475 0.3727 0.6401; 0.4060 0.3695 0.8946; 0.3935 0.6127 0.1306; 0.3483 0.6292 0.3751; 0.3997 0.6265 0.6251; 0.3572 0.6206 0.8764; 0.3445 0.8615 0.1356; 0.4125 0.8784 0.3824; 0.3527 0.8747 0.6360; 0.4116 0.8721 0.8870; 0.6316 0.1319 0.1354; 0.6027 0.1374 0.3847; 0.6451 0.1458 0.6364; 0.6018 0.1425 0.8865; 0.5928 0.3826 0.1592; 0.6616 0.3922 0.4205; 0.5924 0.4043 0.6741; 0.6667 0.4077 0.9199; 0.6398 0.6263 0.1577; 0.5990 0.6436 0.4057; 0.6547 0.6445 0.6589; 0.5988 0.6563 0.9100; 0.5919 0.8801 0.1535; 0.6706 0.8975 0.4219; 0.5963 0.8992 0.6674; 0.7021 0.9155 0.9315; 0.8716 0.1320 0.1527; 0.8576 0.1050 0.3982; 0.8999 0.1171 0.6448; 0.8508 0.1478 0.8845; 0.8463 0.3796 0.1449; 0.9054 0.3616 0.3956; 0.8422 0.3653 0.6505; 0.9084 0.3977 0.8877; 0.8905 0.6251 0.1493; 0.8480 0.6154 0.3996; 0.9032 0.6121 0.6438; 0.8638 0.6655 0.8996; 0.8389 0.8642 0.1788; 0.9218 0.8489 0.4412; 0.8485 0.8588 0.7003"}}, "notes_on_the_results": {"doubts": ["In PET-MAD the free path passes through a structure 36 meV per formula unit below both polar states. The barrier that is given counts from the start, and the climb out of that structure is larger."]}, "run_times": ["tighter r²SCAN+rVV10 relaxations of the phases in our DFT code, 6 runs (95 atoms): 52 to 115 s each on 8 vCPUs (AMD EPYC, Intel Xeon).", "one route's r²SCAN+rVV10 relaxations and elastic bands in our DFT code, with starts and steps from PET-MAD, 4 runs (95 atoms): 594 to 2,511 s each on 8 vCPUs (AMD EPYC, Intel Xeon).", "a search for paths with PET-MAD, and its r²SCAN+rVV10 saddles in our DFT code, 2 runs (95 atoms): 1,364 to 3,341 s each on 16 vCPUs (AMD EPYC, Intel Xeon).", "r²SCAN+rVV10 single points in our DFT code, with a search for lower electronic states and Bader charges (95 atoms): 2,408 s on 8 vCPUs (AMD EPYC).", "the phases, bands and saddle relaxed again in r²SCAN, in our DFT code, with steps from PET-MAD (95 atoms): 6,355 s on 8 vCPUs (Intel Xeon).", "tighter r²SCAN relaxations of the phases in our DFT code (95 atoms): 316 s on 8 vCPUs (AMD EPYC).", "r²SCAN single points in our DFT code, with a search for lower electronic states (95 atoms): 1,536 s on 8 vCPUs (Intel Xeon).", "the phases, bands and saddle relaxed again in PBEsol, in our DFT code, with steps from PET-MAD (95 atoms): 1,444 s on 8 vCPUs (AMD EPYC).", "tighter PBEsol relaxations of the phases in our DFT code (95 atoms): 202 s on 8 vCPUs (AMD EPYC).", "PBEsol single points in our DFT code, with a search for lower electronic states (95 atoms): 251 s on 8 vCPUs (AMD EPYC).", "the phases, bands and saddle relaxed again in LDA, in our DFT code, with steps from PET-MAD (95 atoms): 5,105 s on 8 vCPUs (Intel Xeon).", "tighter LDA relaxations of the phases in our DFT code (95 atoms): 707 s on 8 vCPUs (Intel Xeon).", "LDA single points in our DFT code, with a search for lower electronic states (95 atoms): 715 s on 8 vCPUs (Intel Xeon).", "HSE06 single points in our DFT code, with a search for lower electronic states (95 atoms): 2,480 s on 16 vCPUs (AMD EPYC).", "r²SCAN+rVV10 single points in our DFT code, with a search for lower electronic states and Berry phases (95 atoms): 2,203 s on 8 vCPUs (AMD EPYC).", "r²SCAN single points in our DFT code, with a search for lower electronic states and Berry phases (95 atoms): 4,000 s on 8 vCPUs (Intel Xeon).", "PBEsol single points in our DFT code, with a search for lower electronic states and Berry phases (95 atoms): 815 s on 8 vCPUs (AMD EPYC).", "LDA single points in our DFT code, with a search for lower electronic states and Berry phases (95 atoms): 1,057 s on 8 vCPUs (Intel Xeon)."]}